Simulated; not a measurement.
{"formula": "K2Zr(NH2)6", "space_group": "R-3c", "property": "Bader charges", "method": {"name": "r²SCAN, with Bader's analysis of the density", "program": "our DFT code", "known_error": "In our tests on over 100 crystals, our DFT code's and VASP's mean charges of an element differed by 0.01 e in the median, and by about 0.3 e at most, in perchlorates, where our DFT code's match a calculation with all the electrons."}, "notes": ["A Bader charge is not an oxidation state: in a salt it's usually smaller, and in an alloy it also counts how the atoms share the space.", "Our own script averages the atoms' charges, and gives any maximum of the density on a bond between two like atoms of a non-metal or metalloid to those atoms.", "The remaining notes are on the crystal's structure and ground state.", "The gap in r²SCAN is typically 20 to 30% too narrow, by our tests."], "values": {"mean_charges_e": {"K": 0.85, "Zr": 2.61, "N": -1.38, "H": 0.33}, "mean_basin_volumes_Å3": {"K": 19.6, "Zr": 10.8, "N": 17.3, "H": 3.8}}, "structure": {"cell": {"a": 6.521, "c": 32.473}, "sites": [["K", "12c", 0, 0, 0.1312], ["Zr", "6a", 0, 0, 0.25], ["N", "36f", 0.0198, 0.4677, 0.377], ["H", "36f", 0.0155, 0.2142, 0.0504], ["H", "36f", 0.0214, 0.4538, 0.6461]], "relaxed_in": "r²SCAN", "starting_structure": "a calculated one from the Materials Project"}, "ground_state": {"method": "r²SCAN", "program": "our DFT code", "energy_above_hull_meV_per_atom": 0, "magnetic_order": "none"}, "run_times": {"this_property": ["Our DFT code, r²SCAN single point with Bader charges (42 atoms, 108 k-points): 9 s on 16 vCPUs (AMD EPYC)."]}}